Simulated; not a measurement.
{"formula": "Sc2Pd2Ga3Ge", "space_group": "Cm", "property": "orbital make-up of the electronic states", "method": {"name": "r²SCAN, with Löwdin's projections of the states", "program": "our DFT code", "known_error": "In our tests on 61 crystals, our DFT code and VASP agreed within 0.05 eV on a centre and 1 point on a share nine times in ten, but another choice of orbitals often changes a share by 10 to 60% of itself, and typically moves a centre by 0.1 eV, or by 0.3 for an early metal's d and 0.7 for a metal's p."}, "notes": ["Our DFT code projects the states on free atoms' orbitals, made orthogonal by Löwdin's method, and our own script averages over energy, so counts and shares are approximate.", "A shell's centre is the mean energy of the middle 80% of its filled states, over all its element's atoms, and its marks are the means around their 10% and 90% points. Its count includes its share of the bonds, so a formally empty shell has one too.", "Energies are from the Fermi level, and states are counted down to −12 eV, or −17 for Sc 3d, Ga 4s, Ga 4p, Ge 4s and Ge 4p. A shell may have gaps between its marks, so its centre is a mean and needn't be a level. Weight in a distant band can pull a mark far out, and the centre too.", "Densities of states are of both spins, and are converged to about 5%, except beside narrow peaks and in dips. Those at the Fermi level are averaged over about 0.1 eV, so beside a steep edge they take in its tail.", "The rest of the states lies in shells that aren't named, such as most elements' outer s, or in no orbital, as between the atoms. Most metals' empty p shells aren't projected on, so their neighbours' counts and shares take in part of that weight.", "The d shell of Sc is wide enough to take in part of the neighbours' states, so its weight in the filled states and at the Fermi level can be too high."], "structure": {"cell": {"a": 9.851, "b": 4.255, "c": 6.392, "beta": 90.39}, "sites": [["Sc", "2a", 0, 0, 0], ["Sc", "2a", 0.1667, 0, 0.501], ["Pd", "2a", 0.2856, 0, 0.9982], ["Pd", "2a", 0.8812, 0, 0.5068], ["Ga", "2a", 0.458, 0, 0.2989], ["Ga", "2a", 0.7088, 0, 0.802], ["Ga", "2a", 0.7119, 0, 0.2044], ["Ge", "2a", 0.4599, 0, 0.7054]], "relaxed_in": "r²SCAN", "starting_structure": "a calculated one from the Open Quantum Materials Database"}, "values": {"filled_shells": {"Sc 3d": {"electrons_per_atom": 1.8, "centre_eV": -2.12, "lower_mark_eV": -6.3, "upper_mark_eV": -0.3}, "Pd 4d": {"electrons_per_atom": 9.2, "centre_eV": -4.0, "lower_mark_eV": -5.4, "upper_mark_eV": -2.4}, "Ga 4s": {"electrons_per_atom": 1.1, "centre_eV": -7.09, "lower_mark_eV": -9.9, "upper_mark_eV": -2.4}, "Ga 4p": {"electrons_per_atom": 2.4, "centre_eV": -3.43, "lower_mark_eV": -8.0, "upper_mark_eV": -0.8}, "Ge 4s": {"electrons_per_atom": 1.3, "centre_eV": -9.31, "lower_mark_eV": -11.0, "upper_mark_eV": -3.5}, "Ge 4p": {"electrons_per_atom": 3.0, "centre_eV": -3.7, "lower_mark_eV": -7.3, "upper_mark_eV": -1.0}}, "states_at_the_fermi_level_per_eV_per_atom": 0.26, "mean_states_per_eV_per_atom_in_ranges_from_the_fermi_level": {"−1.5 to 0 eV": 0.43, "−0.3 to 0 eV": 0.29, "0 to 0.3 eV": 0.21, "0 to 1.5 eV": 0.46}, "shares_at_the_fermi_level_percent": {"Sc 3d": 51, "Ga 4p": 23, "Pd 4d": 11, "Ge 4p": 6, "Ga 4s": 2, "Ge 4s": 1, "the rest": 5}, "states_at_the_fermi_level_per_eV_per_atom_of_its_element": {"Sc 3d": 0.53, "Pd 4d": 0.11, "Ga 4s": 0.016, "Ga 4p": 0.16, "Ge 4s": 0.016, "Ge 4p": 0.13}}, "ground_state": {"method": "r²SCAN", "program": "our DFT code", "energy_above_hull_meV_per_atom": 15, "magnetic_order": "none"}, "notes_on_the_results": {"notes": ["Within 1.5 eV of the Fermi level the density of states, per eV and atom and averaged over about 0.1 eV, is highest (0.82) at the upper end of that range. Within 1.5 eV of the Fermi level it is lowest (0.19) at +0.15 eV."]}, "run_times": {"this_property": ["Our DFT code, r²SCAN single point with density of states (8 atoms, 486 k-points, 3,179-point k-mesh for the density of states): 69 s on 16 vCPUs (AMD EPYC)."]}}